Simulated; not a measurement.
{"formula": "Ga2O3", "space_group": "C2/m", "property": "a calculation that gave no result", "of": {"calculation": "a search for hops in a learned potential", "settings": {"ion": "Ga", "by": "interstitial"}}, "method": {"name": "a search for hops in a learned potential, for the crystal as relaxed in r²SCAN", "program": "UPET 0.3.1, and the DFT code"}, "notes": ["The remaining notes are on the crystal's structure and ground state.", "The gap in r²SCAN is typically 20 to 30% too narrow, by our tests."], "structure": {"cell": {"a": 12.257, "b": 3.039, "c": 5.808, "beta": 103.8}, "sites": [["Ga", "4i", 0.0905, 0, 0.2948], ["Ga", "4i", 0.3413, 0, 0.1855], ["O", "4i", 0.1642, 0, 0.6091], ["O", "4i", 0.1733, 0, 0.0635], ["O", "4i", 0.4963, 0, 0.7562]], "relaxed_in": "r²SCAN", "starting_structure": "a measured one from the Crystallography Open Database"}, "ground_state": {"method": "r²SCAN", "program": "dft", "energy_above_hull_meV_per_atom": 0, "magnetic_order": "none"}, "notes_on_the_results": {"notes": ["No barrier is given for interstitial Ga, since the search in the learned potential failed to reach the saddle of a hop that may decide the barrier, and a second search, in PET-OMat, gave no sound path either. So DFT had no sound path to calculate. The search ran in the learned potential PET-MAD, in a supercell of 60 atoms that repeats every 8.7 Å, with the crystal's lattice held. The interstitial and its saddles were then relaxed again in a cell of 300 atoms (14.8 Å), whose energies are given. The potential has no notion of charge. The interstitial can rest in several forms. Form A is a pair of Ga atoms 2.26 Å apart that share one Ga2 site. Form B, which is 0.18 eV lower, is a pair of Ga atoms 2.87 Å apart that share one Ga1 site. Form C, which is 0.01 eV higher, is at (0.22, 0.50, 0.46), with 3 O at 1.83 to 2.03 Å and 4 Ga at 2.37 to 2.76 Å. Form D, which is 0.34 eV higher, is spread out, with 3 Ga atoms off their sites in place of 2, whose sites span 3.62 Å. Energies are counted from the interstitial's lowest form. The interstitial's lowest hops are one from form B to form A, in which 2 atoms move together, by 1.27 and 0.95 Å, with its saddle at 0.37 eV in the smaller cell; one from form B to form B, in which 3 atoms move together, by 1.80, 1.80 and 1.25 Å, at 0.44 eV (0.66 in the smaller cell); one from form B to form D, in which 2 atoms move together, by 1.17 and 1.12 Å, at 0.62 eV; one from form A to form C, in which 2 atoms move together, by 1.86 and 0.95 Å, at 0.67 eV (0.83 in the smaller cell); one from form B to form C, in which 2 atoms move together, by 1.27 and 0.96 Å, at 0.70 eV. A saddle that is given only for the smaller cell couldn't be followed into the larger. Of 40 candidate hops, 24 were followed to a saddle, and 8 of those proved to be several hops in a row. As the potential relaxes them, without DFT, the hops that it followed to a saddle cross the crystal along b at 0.67 eV, which fails a check and may be far off. That figure doesn't count as a value. Halfway along, and roughly relaxed by the potential in the smaller cell, one hop whose saddle wasn't reached lies at 0.55 eV. The search broke down there, so that is no result. Every barrier, place, length and energy here, but the perfect crystal's, comes from structures that the learned potential relaxed and DFT didn't. Fixed settings of the search for hops, unless a run says otherwise: BFGS relaxes the defect's forms to 0.015 eV/Å or for 150 steps, whichever comes first. A band starts with 5 to 9 images between its ends, and has springs of 1 eV/Å² and the improved tangent. FIRE moves it to 0.3 eV/Å or for 25 steps, and then, with its top image climbing and looser limits for the others, to 0.04 eV/Å or for 80 steps. A band that passes a resting place is split there. A top image that hasn't settled is then moved on its own, by BFGS. A hop is given up if its ends relax to other places, if over 0.12 eV/Å is left on its top image, or if an atom jumps over 2.2 Å between images. In a larger cell BFGS relaxes each form and saddle to 0.01 eV/Å or for 110 steps, with a saddle kept from moving along its band. Any band still running 120 minutes into the search is stopped, and so is any relaxation at 180 minutes. Within one search, any second potential only recalculates the energies, with no atom moved, and its figures aren't given here.", "In hindsight, the atoms don't move in step in the hops whose moves are 1.27 and 0.95 Å; and 1.17 and 1.12 Å; and 1.27 and 0.96 Å, though they're said to move together. At the top of each path, at least one of them has under a third of the fastest one's pace, for the length of its move."]}, "run_times": {"this_calculation": ["The learned potential PET-MAD, relaxations and nudged elastic bands for an interstitial's hops (61 atoms, at least 24 paths, minima and saddles relaxed again with 301 atoms): 65 min on 16 vCPUs (AMD EPYC).", "The learned potential PET-OMat, relaxations and nudged elastic bands for an interstitial's hops (61 atoms, at least 9 paths, minima and saddles relaxed again with 301 atoms): 69 min on 16 vCPUs (AMD EPYC).", "Together these used 36 vCPU-hours."]}}